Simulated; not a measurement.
{"formula": "RbPbIF2", "space_group": "Cmcm", "property": "spin–orbit splittings at the band edges", "method": {"name": "r²SCAN with spin–orbit coupling", "program": "dft", "known_error": "In our tests on 11 semiconductors with no atom heavier than tellurium, r²SCAN's split-off energies were typically 5% under the measured ones (in Carrier and Wei, arXiv:cond-mat/0403409), while its gaps are usually too narrow, and its spin splittings have had only one test against measurement (Sakano et al., arXiv:1205.3005)."}, "notes": ["The bands, and so the gap, were made self-consistent with spin–orbit coupling, with no atom moved.", "The crystal has an inversion, which with time reversal keeps every level twofold, so no band's spins are split.", "Coordinates of k are in the reciprocal axes of the conventional cell.", "The remaining notes are on the crystal's structure and ground state.", "Without spin–orbit coupling, the gap in r²SCAN of a halide of Tl or Pb is typically about 10% too narrow.", "With spin–orbit coupling a gap in r²SCAN is usually too narrow, so it needn't be nearer the real one than the gap without."], "values": {"r²SCAN_gap_without_the_coupling_eV": 3.71, "r²SCAN_gap_with_the_coupling_eV": 3.14, "valence_top_at": "zone-boundary point k = (0, 1, 0)", "conduction_bottom_at": "zone-boundary point k = (0, 1, 0)", "valence_spin_splitting_meV": 0, "valence_spin_splitting_coefficient_α_eV_Å": 0, "conduction_spin_splitting_meV": 0, "conduction_spin_splitting_coefficient_α_eV_Å": 0}, "structure": {"cell": {"a": 6.468, "b": 13.641, "c": 6.054}, "sites": [["Rb", "4c", 0, 0.1015, 0.25], ["Pb", "4c", 0, 0.4087, 0.25], ["I", "4c", 0, 0.7539, 0.25], ["F", "8e", 0.2932, 0, 0]], "relaxed_in": "r²SCAN", "starting_structure": "a calculated one from the Open Quantum Materials Database"}, "ground_state": {"method": "r²SCAN", "program": "dft", "energy_above_hull_meV_per_atom": 0, "magnetic_order": "none"}, "notes_on_the_results": {"notes": ["Without the coupling, neither edge is a threefold level that lies clear of the other bands, so no split-off energy is given."]}, "run_times": {"this_property": ["r²SCAN+SOC single point with band energies (10 atoms, 36 k-points, with a search for the band edges over many further k-points): 9 s on 16 vCPUs (Intel Xeon)."]}}